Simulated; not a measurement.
{"material": "amorphous In₆₂Sn₂₄W₁₄ oxide", "nominal_atomic_percent": {"In": 21.91, "O": 64.66, "Sn": 8.48, "W": 4.95}, "how_its_cells_were_made": "The learned potential PET-MAD-S 1.6 cooled 6 melts of about 100 atoms (starting temperature 3500 to 4400 K) at 78 to 240 K/ps, with its pressure corrected to DFT's, to 45% of their starting temperature, and then to 300 K in a few ps. VASP, in r²SCAN+rVV10 without spin, then relaxed each glass's atoms and volume at 0 K. Springs kept the hot anions from pairing. So fast a quench leaves more disorder than a real glass has, and the composition may really crystallise or unmix.", "cell": "Number 1 of 6. One cell's values scatter about the glass's.", "atoms_in_the_cell": {"In": 22, "O": 64, "Sn": 8, "W": 5}, "structure": {"method": "A learned potential's quench, last relaxed in r²SCAN+rVV10 by our DFT code.", "cubic_cell_side_angstrom": 10.971, "positions_angstrom": {"In": [[1.77, 10.32, 9.41], [0.63, 1.22, 3.46], [2.65, 10.04, 6.26], [9.97, 9.13, 6.7], [3.94, 7.79, 8.89], [7.89, 0.76, 7.58], [1.5, 7.71, 0.83], [4.76, 8.72, 1.09], [5.33, 5.73, 6.15], [10.01, 6.95, 4.13], [8.69, 5.91, 7.71], [5.55, 10.64, 3.77], [6.98, 6.57, 3.3], [3.98, 7.76, 4.09], [0.98, 3.53, 1.15], [6.24, 3.47, 8.7], [10.95, 1.07, 7.25], [9.5, 2.95, 10.16], [2.57, 2.94, 8.27], [8.87, 3.84, 2.21], [4.94, 0.39, 8.96], [2.19, 6.24, 6.06]], "O": [[3.47, 9.88, 8.24], [0.32, 1.95, 5.44], [5.51, 1.81, 1.09], [5.89, 10.19, 10.58], [2.08, 8.23, 5.15], [9.46, 1.86, 8.45], [8.15, 9.47, 7.95], [0.35, 6.62, 10.44], [10.28, 4.9, 8.6], [1.9, 10.82, 4.47], [7.33, 5.28, 1.62], [4.45, 2.43, 8.8], [7.06, 10.7, 2.32], [1.48, 1.27, 8.63], [10.14, 4.35, 0.62], [1.51, 3.96, 9.82], [2.96, 6.0, 9.69], [6.42, 7.71, 0.15], [6.86, 1.43, 9.45], [3.8, 5.84, 4.67], [0.26, 7.74, 2.49], [10.34, 9.18, 4.53], [4.92, 1.69, 4.13], [9.43, 4.12, 6.06], [5.91, 8.27, 8.37], [9.39, 0.12, 6.27], [4.12, 10.79, 2.13], [0.07, 1.68, 0.2], [8.3, 7.01, 9.51], [8.21, 2.61, 3.93], [1.2, 6.88, 7.87], [4.55, 9.52, 5.32], [9.7, 0.31, 2.64], [1.56, 4.27, 6.97], [3.17, 8.56, 10.67], [3.17, 1.31, 6.43], [0.66, 5.74, 4.72], [3.3, 0.61, 10.62], [3.72, 3.36, 0.52], [9.48, 7.19, 6.3], [1.08, 10.59, 2.02], [5.96, 10.95, 7.2], [4.49, 3.71, 6.43], [7.25, 10.11, 4.97], [0.79, 9.94, 7.43], [6.94, 4.93, 7.22], [7.14, 2.49, 6.45], [5.63, 8.3, 2.94], [8.62, 10.29, 10.89], [5.35, 5.08, 10.0], [2.45, 3.26, 4.47], [8.47, 7.98, 3.03], [2.1, 5.41, 1.17], [3.89, 6.87, 7.11], [6.47, 7.37, 5.46], [2.88, 8.38, 2.4], [10.95, 3.25, 3.12], [7.89, 4.28, 9.68], [2.33, 2.06, 2.08], [8.35, 2.23, 0.86], [8.75, 5.28, 3.85], [4.61, 6.16, 1.34], [6.42, 4.68, 4.56], [0.43, 9.43, 10.64]], "Sn": [[7.15, 0.71, 0.5], [6.3, 9.08, 6.52], [8.6, 9.89, 3.53], [7.12, 5.82, 10.73], [10.47, 10.85, 0.76], [1.25, 9.18, 3.49], [7.4, 8.84, 9.74], [0.38, 3.87, 5.15]], "W": [[3.77, 1.34, 1.2], [3.71, 5.14, 0.24], [0.87, 5.61, 9.11], [7.81, 3.68, 5.26], [3.82, 2.51, 5.29]]}}, "density": {"method": "The volume that VASP's r²SCAN+rVV10 gave after the learned potential's quench.", "known_error": "It was 4% from the measured density (root mean square) in 45 oxide glasses and dense films.", "g_per_cm3": 6.81}, "thermal_conductivity": {"method": "Calculated by the harmonic theory of Allen and Feldman, in r²SCAN+rVV10 without spin, by our plane-wave PAW DFT code. That relaxed the cell's atoms again at its volume, to 0.003 eV/Å, and found its force constants by perturbation theory, at 500 eV and Γ. They were interpolated to 4×4×4 wavevectors, with the long-ranged forces of the Born charges. A mode's diffusivity sums its couplings to the others by the heat flux, and we gave that sum's delta function a Gaussian's standard deviation of 1 meV, which is four spacings of the lower half of the modes. The modes have Bose–Einstein statistics, and the structure is frozen at every temperature. Anharmonicity, the long free paths of sound waves, any electrons' heat and a film's interfaces are left out.", "known_error": "It usually reads low, and it failed its check on films. For about 55 bulk oxide glasses at room temperature, it gave a median 0.8 of the measured value, and 0.65 to 1.1 for eight in ten. About a quarter of those were measured as diffusivities, which we multiplied by our own heat capacities. For 19 oxide and nitride films the median was 0.8 too, but that range was 0.5 to 1.6, and it predicted the changes between one laboratory's films no better than assuming none. In–Zn and In–Ga–Zn oxides read 0.45 to 0.75, and no oxide of Hf or Zr could be checked. Other temperatures are nearly unchecked, and the cold values can be much lower still, as Si₃N₄'s was at 100 K.", "at_300_k_w_per_m_k": 0.679, "along_x_y_and_z_at_300_k_w_per_m_k": [0.719, 0.646, 0.673], "by_temperature_w_per_m_k": {"100 K": 0.388, "150 K": 0.506, "200 K": 0.586, "250 K": 0.641, "300 K": 0.679, "400 K": 0.726, "500 K": 0.751, "600 K": 0.766}}, "dielectric_response": {"method": "Perturbation theory in r²SCAN+rVV10 by our DFT code, on a shifted 2×2×2 mesh, with the ions' part from the harmonic modes at Γ. One soft mode can dominate that part in a cell.", "known_error": "These weren't themselves checked against measurements. In 356 oxide cells both constants were a median 2% above those of a method in VASP, whose static constant erred by about 25% against measured oxides. That one was 1.6 to 1.8 times too high for five of nine films with much La or Zr, and only 0.4 to 0.6 of the four highest measured constants, those of Nb₂O₅, SrTa₂O₆, LaLuO₃ and a bismuth borate.", "electronic_dielectric_constant": 4.27, "static_dielectric_constant": 15.0, "mean_born_charges_e": {"In": 3.37, "O": -2.07, "Sn": 4.05, "W": 5.14}}, "notes_on_the_results": {"remarks": ["1 of the 6 melts showed Bragg peaks at first, and ended amorphous only when cooled again, faster."]}, "run_times": ["r²SCAN+rVV10 relaxation, perturbation theory with a field and Allen–Feldman sums in our DFT code (99 atoms): 697 s on 16 vCPUs (AMD EPYC)."]}